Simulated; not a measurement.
{"formula": "Ca3W3N5", "space_group": "P-1", "property": "orbital make-up of the electronic states", "method": {"name": "r²SCAN, with Löwdin's projections of the states", "program": "our DFT code", "known_error": "In our tests on 61 crystals, our DFT code and VASP agreed within 0.05 eV on a centre and 1 point on a share nine times in ten, but another choice of orbitals often changes a share by 10 to 60% of itself, and typically moves a centre by 0.1 eV, or by 0.3 for an early metal's d and 0.7 for a metal's p."}, "notes": ["Our DFT code projects the states on free atoms' orbitals, made orthogonal by Löwdin's method, and our own script averages over energy, so counts and shares are approximate.", "A shell's centre is the mean energy of the middle 80% of its filled states, over all its element's atoms, and its marks are the means around their 10% and 90% points. Its count includes its share of the bonds, so a formally empty shell has one too.", "What a shell has below the lowest energy that is counted, as in the 2s bands of N, O and F, is left out, so its count can be short.", "Energies are from the Fermi level, and states are counted down to −12 eV. A shell may have gaps between its marks, so its centre is a mean and needn't be a level. Weight in a distant band can pull a mark far out, and the centre too.", "Densities of states are of both spins, and are converged to about 5%, except beside narrow peaks and in dips. Those at the Fermi level are averaged over about 0.1 eV, so beside a steep edge they take in its tail.", "The rest of the states lies in shells that aren't named, such as most elements' outer s, or in no orbital, as between the atoms. Most metals' empty p shells aren't projected on, so their neighbours' counts and shares take in part of that weight.", "The empty d shell of Ca is projected on for the shares, and not for the counts.", "The d shell of Ca is wide enough to take in part of the neighbours' states, so its weight at the Fermi level can be too high.", "These states are calculated without spin–orbit coupling, which would split W 5d."], "values": {"filled_shells": {"W 5d": {"electrons_per_atom": 4.3, "centre_eV": -3.89, "lower_mark_eV": -6.6, "upper_mark_eV": -0.8}, "N 2p": {"electrons_per_atom": 4.3, "centre_eV": -4.85, "lower_mark_eV": -6.7, "upper_mark_eV": -2.5}}, "states_at_the_fermi_level_per_eV_per_atom": 0.2, "mean_states_per_eV_per_atom_in_ranges_from_the_fermi_level": {"−1.5 to 0 eV": 0.28, "−0.3 to 0 eV": 0.2, "0 to 0.3 eV": 0.19, "0 to 1.5 eV": 0.35}, "shares_at_the_fermi_level_percent": {"W 5d": 52, "N 2p": 20, "Ca 3d": 19, "the rest": 9}, "states_at_the_fermi_level_per_eV_per_atom_of_its_element": {"Ca 3d": 0.14, "W 5d": 0.38, "N 2p": 0.088}}, "structure": {"cell": {"a": 5.674, "b": 8.168, "c": 8.205, "alpha": 109.64, "beta": 102.81, "gamma": 103.75}, "sites": [["Ca", "2i", 0.1488, 0.3729, 0.3886], ["Ca", "2i", 0.1732, 0.1762, 0.7095], ["Ca", "2i", 0.2634, 0.9387, 0.1154], ["W", "2i", 0.243, 0.5582, 0.129], ["W", "2i", 0.3899, 0.8077, 0.4634], ["W", "2i", 0.4511, 0.6366, 0.8536], ["N", "2i", 0.1029, 0.6019, 0.898], ["N", "2i", 0.2495, 0.0067, 0.4331], ["N", "2i", 0.3113, 0.7201, 0.6383], ["N", "2i", 0.2852, 0.1468, 0.9911], ["N", "2i", 0.4631, 0.4137, 0.6521]], "relaxed_in": "r²SCAN", "starting_structure": "a calculated one from the Materials Project"}, "ground_state": {"method": "r²SCAN", "program": "our DFT code", "energy_above_hull_meV_per_atom": 321, "magnetic_order": "none"}, "notes_on_the_results": {"notes": ["Within 1.5 eV of the Fermi level the density of states, per eV and atom and averaged over about 0.1 eV, is highest (0.67) at +1.30 eV. Within 1.5 eV of the Fermi level it is lowest (0.063) at −1.00 eV."]}, "run_times": {"this_property": ["Our DFT code, r²SCAN single point with density of states, 2 runs (22 atoms, 175 k-points, 1,053-point k-mesh for the density of states): 2.3 min each on 16 vCPUs (AMD EPYC).", "Of these, the runs added for the analysis of the shells (methods run: r²SCAN) used 36 vCPU-minutes.", "Of these, the runs added for the analysis of the Fermi level (methods run: r²SCAN) used 37 vCPU-minutes.", "A calculation may also rest on runs that weren't added for it."]}}